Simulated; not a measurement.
{"formula": "KAg2AmTe4", "space_group": "I4mm", "property": "plasma frequency and Fermi velocity", "method": {"name": "r²SCAN+rVV10", "program": "The DFT code and BoltzTraP2 26.3.1", "known_error": "In our tests on 28 metals, its plasma frequencies missed the measured ones by 13% in the median and were mostly too high, most of all in the magnets Fe and FeSn, at 1.7 and 2.6 times the measured."}, "notes": ["BoltzTraP2 interpolated the bands from 4645 irreducible k-points. The sums over the Fermi surface are at 300 K, without spin–orbit coupling. The plasma frequency is Drude's, unscreened. All electrons are taken to have one mean free path λ, which isn't calculated. Correlations that make electrons heavier are left out.", "In reality an actinide's 5f bands are much changed by spin–orbit coupling and by correlation, which are left out, so these figures are only a rough guide wherever those bands reach the Fermi level.", "These are the figures of the magnetic order that is given, and can change much with that order.", "The remaining notes are on the crystal's structure and ground state.", "Nearly all the compounds of Am from which the hull is built are copies of like elements' compounds, so a missing competing phase is likelier than usual.", "A partly filled 5f shell has several states in r²SCAN, and a calculation can end in one that is up to 0.1 eV per atom above the lowest, with another gap and another ranking of the magnetic orders. In our tests, r²SCAN's volumes for metals with moments on americium ran from 4 to 15% too large. In our tests against measurement, r²SCAN bound trivalent americium too weakly, by about 0.8 eV for each Am atom, and tetravalent by 0.4. So it can make americium divalent where it really isn't.", "The ground state's moments on americium are the spins alone, without the orbital moments that spin–orbit coupling brings. In trivalent americium, the usual kind, the orbital moment cancels the spin, so americium may really have no moment.", "DFT can miss strong correlation in the 5f bands of americium, so the real states at the Fermi level may be quite different.", "r²SCAN+rVV10 can give a metal moments that are too large, or that the real one lacks, and can choose the wrong order."], "caution": "The crystal's structure or ground state is in some doubt; see the notes after the results.", "structure": {"cell": {"a": 4.46, "c": 22.952}, "sites": [["K", "2a", 0, 0, 0], ["Ag", "4b", 0, 0.5, 0.139], ["Am", "2a", 0, 0, 0.7661], ["Te", "2a", 0, 0, 0.2232], ["Te", "2a", 0, 0, 0.5635], ["Te", "4b", 0, 0.5, 0.3734]], "relaxed_in": "r²SCAN+rVV10", "starting_structure": "a calculated one, made by putting other elements into a structure from the Materials Project or the Crystallography Open Database, with its cell estimated from like compounds, by learned potentials and a fit to DFT's volumes"}, "values": {"plasma_frequency_eV": 3.81, "rms_fermi_velocity_1e5_m_per_s": 5.49, "resistivity_times_mean_free_path_1e-16_ohm_m2": 29.8, "lowest_plasma_frequency_eV": 0.31, "highest_plasma_frequency_eV": 4.67, "resistivity_times_mean_free_path_along_best_axis_1e-16_ohm_m2": 20.3, "resistivity_times_mean_free_path_along_worst_axis_1e-16_ohm_m2": 486, "spin_polarisation_of_current_percent": -45}, "ground_state": {"method": "r²SCAN+rVV10", "program": "dft", "energy_above_hull_meV_per_atom": 2, "magnetic_order": "ferromagnetic", "kind_of_order_is_decided_in_this_method": false}, "notes_on_the_results": {"notes": ["The plasma frequency is 4.67 eV in the ab plane and 0.31 along c, with a root mean square of 3.81.", "The resistivity times λ is 20.3 × 10⁻¹⁶ Ω m² in the ab plane and 486 along c, with a harmonic mean of 29.8.", "The mean plasma frequency is 2.00 eV for the majority spin and 3.25 eV for the minority spin, which add in squares. In these sums the two spins have 0.48 and 0.05 states per eV and atom, with root-mean-square velocities of 3.01 and 15.7 × 10⁵ m/s. With one relaxation time, the current's spin polarisation is 45%, in favour of the minority spin.", "The remaining notes are on the crystal's structure and ground state.", "The magnetic order is undecided, since the lowest states are too close to rank with confidence."]}, "run_times": {"this_property": ["r²SCAN+rVV10 single point with band energies, 19 runs (8 atoms, 512 k-points, spin-polarised): from 69 s (bands at 45 k-points) to 4.8 min (bands at 541 k-points) on 16 vCPUs, summing to 54 min.", "BoltzTraP2, band interpolation and Boltzmann transport, 5 runs (8 atoms, 12 bands): from 21 s (45 irreducible k-points) to 32 s (1,624 irreducible k-points) on 4 vCPUs (AMD EPYC), summing to 2.2 min.", "BoltzTraP2, band interpolation and Boltzmann transport (8 atoms, 12 bands, 4,645 irreducible k-points): 1.9 min on 32 vCPUs (AMD EPYC).", "Together these used 16 vCPU-hours."]}}